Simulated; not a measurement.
{"series": "Loss of OEt from MCp2(OEt)2 as a radical, in the gas", "what_changes": "the central atom, M", "about": "These values are gathered from the members' own records, and the series may have further members that aren't given here. A pair of members is compared in the methods that have both. The methods disagree on it if two put it in opposite orders, each by more than any stated margin, and it's otherwise too close to tell if one is within that margin. Signs are counted likewise. A percentage is null where the mean size is within the margin. Agreement between methods doesn't show that they're right.", "quantities": [{"quantity": "the reaction's enthalpy at 298 K, in kJ/mol", "methods_and_checks": ["Single points, in Gaussian bases, on PBE0-D3(BJ) structures, with shared vibrational and spin–orbit terms. CCSD(T) is in a triple-zeta basis, with MP2's correction to quadruple zeta. A member may never have been made. The check that follows covers only the members that are marked as within it. On 30 measured transition metals' bond enthalpies (nearly all to F, Cl or methyl, and none of them to Zr or Hf), ωB97M-V is off by a mean of 18 kJ/mol (4.8%), and passes the marks that were set beforehand."], "members": [{"member": "TiCp2(OEt)2", "note": "ωB97M-V's reaction energy is 44 kJ/mol below CCSD(T)'s 320 (both electronic), so the main value is unsure.", "ωB97M-V": 260.7, "PBE0-D3(BJ)": 258.7, "r²SCAN-D4": 286.5, "ωB97M(2)": 297.9, "CCSD(T)": 304.7}, {"member": "ZrCp2(OEt)2", "ωB97M-V": 391.9, "PBE0-D3(BJ)": 372.7, "r²SCAN-D4": 375.8, "ωB97M(2)": 399.8, "CCSD(T)": 403.1}, {"member": "HfCp2(OEt)2", "ωB97M-V": 419.3, "PBE0-D3(BJ)": 396.4, "r²SCAN-D4": 397.7, "ωB97M(2)": 425.1, "CCSD(T)": 434.0}], "agreement": {"margin": 4.0, "all methods": {"on_each_member's_sign": {"agree": 3, "disagree": 0}, "on_each_pair's_order": {"agree": 3, "disagree": 0}}, "PBE0-D3(BJ) against ωB97M-V": {"on_each_member's_sign": {"agree": 3, "disagree": 0}, "on_each_pair's_order": {"agree": 3, "disagree": 0}, "mean_difference": -14.7, "mean_absolute_difference_as_percent_of_the_mean_size": 4.1, "mean_absolute_difference_in_changes_between_members_as_percent_of_their_mean_size": 13.2}, "r²SCAN-D4 against ωB97M-V": {"on_each_member's_sign": {"agree": 3, "disagree": 0}, "on_each_pair's_order": {"agree": 3, "disagree": 0}, "mean_difference": -3.97, "mean_absolute_difference_as_percent_of_the_mean_size": 5.9, "mean_absolute_difference_in_changes_between_members_as_percent_of_their_mean_size": 29.9}, "ωB97M(2) against ωB97M-V": {"on_each_member's_sign": {"agree": 3, "disagree": 0}, "on_each_pair's_order": {"agree": 3, "disagree": 0}, "mean_difference": 17.0, "mean_absolute_difference_as_percent_of_the_mean_size": 4.7, "mean_absolute_difference_in_changes_between_members_as_percent_of_their_mean_size": 19.8}, "CCSD(T) against ωB97M-V": {"on_each_member's_sign": {"agree": 3, "disagree": 0}, "on_each_pair's_order": {"agree": 3, "disagree": 0}, "mean_difference": 23.3, "mean_absolute_difference_as_percent_of_the_mean_size": 6.5, "mean_absolute_difference_in_changes_between_members_as_percent_of_their_mean_size": 20.7}}}, {"quantity": "the length of the bond that breaks, in Å", "methods_and_checks": ["Relaxed in PBE0-D3(BJ), in the DFT code. On 33 measured gas-phase bond lengths, PBE0-D3(BJ) is off by a mean of 0.009 Å (0.5%), and passes the marks that were set beforehand."], "members": [{"member": "TiCp2(OEt)2", "PBE0-D3(BJ)": 1.86}, {"member": "ZrCp2(OEt)2", "PBE0-D3(BJ)": 1.958}, {"member": "HfCp2(OEt)2", "PBE0-D3(BJ)": 1.952}]}]}